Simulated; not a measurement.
{"formula": "BaTiO3", "space_group": "P6_3/mmc", "property": "doping limits", "method": {"name": "r²SCAN supercells of the charged native defects, at one k-point, corrected for their size, and set against HSE06's band edges", "program": "VASP 6.6.1, with our DFT code for the band edges and the permittivity, and pydefect 0.10.1 for the correction", "known_error": "Where two crystals' limits differed by 0.75 eV or more, the one with the lower value had reached the higher measured carrier density in 26 of 26 p-type pairs, mostly against three oxides, and 36 of 47 n-type ones, and in wide gaps the limits can be too hopeful by 0.7 eV or more."}, "notes": ["A limit is the Fermi level at which the first of these native defects costs nothing, and says nothing of whether a dopant dissolves or is shallow.", "Aligned by the mean electrostatic potential, HSE06's valence-band top lies 0.72 eV below r²SCAN's, and its conduction-band bottom 0.40 eV above r²SCAN's, whose gap is 2.19 eV with the supercell's settings. HSE06 can make a gap this wide too narrow, and both limits too hopeful. In our tests the limits were up to 0.7 eV too hopeful in main-group oxides and nitrides, and the gaps fell shortest in salts, while those of titanates and a tantalate were about right. The chemical potentials are bounded by the crystal's competing phases, calculated in our DFT code with r²SCAN at 0 K, and by O₂ at 1000 K and 1 bar, with free energies from CODATA and the NIST-JANAF tables. Any lower form of its own formula is ignored.", "The remaining notes are on the crystal's structure and ground state.", "The crystal lies 8 meV per atom above another structure of this formula, a measured one (COD 9016624) in space group R3m.", "A real form can lie above another if it is made at high pressure or temperature. DFT can also misrank two forms, as r²SCAN puts rutile above anatase, and hcp Co above bcc.", "The gap in r²SCAN is typically 20 to 30% too narrow, by our tests."], "caution": "Some of these results are doubtful; see the notes after them.", "structure": {"cell": {"a": 5.727, "c": 13.954}, "sites": [["Ba", "2b", 0, 0, 0.25], ["Ba", "4f", "1/3", "2/3", 0.097], ["Ti", "2a", 0, 0, 0], ["Ti", "4f", "1/3", "2/3", 0.6537], ["O", "6h", 0.5179, 0.0358, 0.25], ["O", "12k", 0.1652, 0.3304, 0.5806]], "relaxed_in": "r²SCAN", "starting_structure": "a measured one from the Crystallography Open Database"}, "values": {"host_band_gap_eV": 3.32, "p_type_limit_above_valence_band_eV": 1.31, "n_type_limit_below_conduction_band_eV": -0.79, "growth_for_these_limits": "the best for each doping"}, "ground_state": {"method": "r²SCAN", "program": "our DFT code", "energy_above_hull_meV_per_atom": 8, "magnetic_order": "none"}, "notes_on_the_results": {"notes": ["The perfect crystal gains by a distortion that a defect or a carrier set off in another calculation, so it is probably unstable at 0 K, and these numbers are for the undistorted form.", "The limits are from vacancies of Ba, Ti and O; interstitial Ba, Ti and O; the antisites O on Ba, O on Ti, Ba on O, Ti on O and Ti on Ba. Net charges are in brackets, with any spin. With its electrons paired, each is taken at its usual charges, or, if it has none, at growing charges of both signs, up to one that is too great for it, and beyond 4 only as far as its ions' full charges lead. Unpaired electrons are tried where one of those states has a level for them. A listed state needn't be the defect's stable one anywhere in the gap, and at a high charge may include carriers that the host traps beside it. The supercell has 90 atoms, and its images lie 9.9 Å apart. There, at one mean-value k-point, away from Γ, VASP relaxed 86 defect structures with PBEsol, and then, with r²SCAN, each defect's best at each charge that it held. A relaxation stops, often at its first step in the second functional, once it is predicted to gain under 4 meV more in the first or 8 meV in the second, and that gain is counted. One that runs out of steps may have up to 50 meV left. The size correction (after Kumagai and Oba) uses a static permittivity taken as 121 to over 200 by axis. In our DFT code's perturbation theory with r²SCAN a polar vibration is imaginary, at 123i cm⁻¹, so the crystal has no static permittivity of its own, and that vibration is taken as real and very soft.", "p-type limit: 1.31 eV, counted from the valence-band top into the gap. With the Fermi level there, the O vacancy (2+) costs nothing. This is in the growth that favours p-type doping most, with chemical potentials, counted from the elements at 0 K, of −4.93 eV for Ba, −8.77 eV for Ti and −1.10 eV for O, in equilibrium with O₂ gas at 1000 K and 1 bar and solid Ba₄Ti₃O₁₀ from the Materials Project.", "In that growth, with the Fermi level at the valence-band top, the formation energies, in the order in which the donors would pin it, are −2.61 eV for the O vacancy (2+), −2.74 eV for Ti on O (6+), −0.09 eV for Ti on Ba (2+), 0.13 eV for interstitial Ti (4+), 0.29 eV for Ti on O (5+, spin 1/2), 0.38 eV for Ba on O (4+), 2.62 eV for interstitial Ti (3+, spin 1/2), 4.26 eV for Ti on O (4+), 4.93 eV for interstitial Ba (3+, spin 1/2), 3.35 eV for O on Ba (2+), 6.16 eV for interstitial Ba (2+) and 3.67 eV for O on Ba (+, spin 1/2). Around the O vacancy (2+), its 2 nearest Ti (at first 2.00 Å away) move about 0.15 Å outwards.", "n-type limit: −0.79 eV, counted from the conduction-band bottom into the gap, and so inside the band. Only with the Fermi level there would the Ti vacancy (4−) cost nothing. This is in the growth that favours n-type doping most, with chemical potentials, counted from the elements at 0 K, of −0.70 eV for Ba, −0.30 eV for Ti and −5.33 eV for O, in equilibrium with solid Ba₄Ti₃O₁₀ from the Materials Project and solid Ti₂O from the Materials Project.", "In that growth, with the Fermi level at the conduction-band bottom, the formation energies, in the order in which the acceptors would pin it, are 3.16 eV for the Ti vacancy (4−), 9.56 eV for O on Ti (6−), 3.19 eV for the Ba vacancy (2−), 6.56 eV for O on Ba (4−), 10.10 eV for O on Ti (5−, spin 1/2), 4.75 eV for interstitial O (2−), 10.17 eV for O on Ti (4−), 8.87 eV for O on Ba (3−, spin 1/2), 12.18 eV for O on Ti (3−, spin 1/2), 9.73 eV for O on Ba (2−), 6.35 eV for interstitial O (−, spin 1/2), 14.06 eV for O on Ti (2−), 11.49 eV for O on Ba (−, spin 1/2) and 16.12 eV for O on Ti (−, spin 1/2). Around the Ti vacancy (4−), its 6 nearest O (at first 1.95 to 2.00 Å away) move about 0.2 Å outwards.", "O on Ba (4+), O on Ba (3+), O on Ti (2+) and O on Ti (+) are left out, since each doesn't hold that charge here, and takes electrons from the valence band or from distant atoms. Ba on O (2+), Ti on O (2+), Ti on O (3+), Ba on O (2−), Ba on O (−), Ti on O (2−) and Ti on O (−) are left out, since each doesn't hold that charge here, and gives electrons to the conduction band or to distant atoms. Whether a defect holds a charge was tested only in PBEsol or r²SCAN, so a state that is left out might be held with the Fermi level between r²SCAN's band edge and HSE06's. The n-type limit lies beyond r²SCAN's own band edge, so such a state could pin the Fermi level sooner. One of the runs for Ti on O (6+) gave no usable energy, so a cheaper form may have been missed. A hole or an electron in a wide orbital that is made of a band's own states is taken to move with that band's edge from r²SCAN to HSE06. The formation energies above include that change, which is 0.80 eV for Ti on O (4+). Far inside a band, a charge state that wasn't calculated can form first. So may one that the defect doesn't hold at the band's edge. Such a limit can therefore be too hopeful, by up to about 1 eV."]}, "run_times": {"this_property": ["Our DFT code, r²SCAN single point (30 atoms, 32 k-points): 21 s on 4 vCPUs (Intel Xeon Platinum 8488C).", "Our DFT code, HSE06 single point (30 atoms, 32 k-points): 66 s on 16 vCPUs (AMD EPYC).", "Our DFT code, r²SCAN single point with band energies (30 atoms, 75 k-points, bands at 4 k-points): 23 s on 4 vCPUs (Intel Xeon 6975P-C).", "Our DFT code, r²SCAN DFPT Γ-point phonons, permittivity and Born charges with their ground state (30 atoms, 50 k-points, further k-points of its own for the field's response): 1.8 min on 16 vCPUs (AMD EPYC).", "pydefect, finite-size charge corrections, 111 runs: 2 to 4 s each on 4 vCPUs (AMD EPYC), summing to 5.1 min.", "Its runs, timed or not, include those on the perfect crystal, and any on an element, but not those behind its hull of competing phases."]}}